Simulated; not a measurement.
{"formula": "Cu6SnWS8", "space_group": "F-43m", "property": "relaxed structure and formation energy", "method": {"name": "r²SCAN", "program": "dft", "known_error": "On compounds other than oxides and halides in our tests, it missed measured formation enthalpies by 0.06 eV per atom and volumes by 1.6% on average. Its competing phases and elements may have used one too. Put on one zero, their energies agreed within 0.13 meV per atom in nine of ten, but about one magnetic run in fifty ended in another state."}, "notes": ["A learned potential took the relaxation's first steps, and DFT finished it. No distortion of lower symmetry was looked for, except any that an order of spins or orbitals brings, so the crystal may be unstable against one.", "The values with spin–orbit coupling rest on a further run, with no atom moved. All the others leave it out.", "The hull is built from a list of measured and predicted phases of these elements, in the same method. Most of those were relaxed by a learned potential and then loosely by DFT, which in a few left the potential's cell as it was.", "In our tests the cohesive energies of 22 transition metals missed by 0.4 eV per atom on average, and a compound carries its elements' errors in proportion.", "A label such as S1 counts that element's sites, in the structure's order.", "r²SCAN puts Cu's and Ag's filled d levels too high, so such a compound's gap is typically 0.6 to 1.1 eV too narrow, and can close."], "caution": "Some of these results are doubtful; see the notes after them.", "structure": {"cell": {"a": 10.808}, "sites": [["Cu", "24f", 0.2515, 0, 0], ["Sn", "4c", 0.25, 0.25, 0.25], ["W", "4a", 0, 0, 0], ["S", "16e", 0.3803, 0.3803, 0.3803], ["S", "16e", 0.8795, 0.8795, 0.8795]], "relaxed_in": "r²SCAN", "before_relaxation": {"source": "a calculated one from the Materials Cloud three-dimensional crystals database, as copied in the data set Massive Atomic Diversity", "space_group": "F-43m", "cell": {"a": 10.719}, "sites": [["Cu", "24f", 0.2513, 0, 0], ["Sn", "4c", 0.25, 0.25, 0.25], ["W", "4a", 0, 0, 0], ["S", "16e", 0.3815, 0.3815, 0.3815], ["S", "16e", 0.8785, 0.8785, 0.8785]]}}, "values": {"formation_energy_eV_per_atom": -0.491, "energy_above_hull_meV_per_atom": 0, "cohesive_energy_eV_per_atom": 4.13, "band_gap_eV": 0.77, "density_g_per_cm3": 4.95, "volume_Å3_per_atom": 19.72, "magnetic_order": "none", "formation_energy_with_spin_orbit_eV_per_atom": -0.486, "band_gap_with_spin_orbit_eV": 0.74, "dimensions_of_bonding": 3, "is_polar": false, "nearest_neighbours_Å": {"W–S": 2.26, "Cu–S": 2.3, "Sn–S": 2.44}, "neighbours": {"Cu": "4 S (2 at 2.30 and 2 at 2.32 Å) and 1 W at 2.72 Å [CuS₄ tetrahedron, angles 105 to 112°]", "Sn": "4 S at 2.44 Å [SnS₄ tetrahedron]", "W": "4 S at 2.26 Å and 6 Cu at 2.72 Å [WS₄ tetrahedron]", "S1": "3 Cu at 2.30 Å and 1 Sn at 2.44 Å", "S2": "1 W at 2.26 Å and 3 Cu at 2.32 Å"}, "shortest_distances_of_other_pairs_Å": {"Cu–Cu": 3.8, "Cu–Sn": 3.82}, "lowest_mixture_of_other_formulas": [{"formula": "Cu3SnS4", "space_group": "I-42m", "share_of_atoms": 0.5, "formation_energy_eV_per_atom": -0.435, "structure_is_from": "Alexandria"}, {"formula": "Cu3S2", "space_group": "P-42_1m", "share_of_atoms": 0.312, "formation_energy_eV_per_atom": -0.267, "structure_is_by_analogy": true}, {"formula": "WS2", "space_group": "P6_3/mmc", "share_of_atoms": 0.188, "formation_energy_eV_per_atom": -0.907, "structure_is_from": "the Materials Project"}], "energy_above_that_mixture_meV_per_atom": -20}, "measured": ["Measured: density 4.88 g/cm³ (kiddcreekite).", "Measured: density 4.934 g/cm³ (kiddcreekite, cubic, calculated from X-ray cell).", "Measured: density 4.917 g/cm³ (cubic, calculated from X-ray cell)."], "notes_on_the_results": {"notes": ["Through its 4 S, Cu shares an edge with 1 W, and corners with 8 Cu (Cu–S–Cu 111 to 112°) and 2 Sn. Through its 4 S, Sn shares corners with 12 Cu. Through its 4 S, W shares edges with 6 Cu.", "The formation energy is relative to fcc Cu, grey Sn, bcc W and orthorhombic S₈.", "Learned potentials relaxed some other structures of this formula and put them higher, and DFT didn't calculate them, so one may still be lower. The nearest is in space group P-4m2, and is estimated to lie about 50 meV per atom higher.", "The relaxed crystal is itself among the listed phases, one from OQMD.", "No moments survive from a start with parallel spins.", "Whether the band gap is direct is left open, since the calculated cell is nearly 8 copies of a smaller one, whose bands it folds together."]}, "run_times": {"relaxation_and_ground_state": ["r²SCAN single point, 4 runs (16 atoms): from 8 s (4×4×4 k-mesh) to 16 s (128 k-points) on 4 vCPUs (AMD EPYC), summing to 49 s.", "r²SCAN relaxation (16 atoms, 4×4×4 k-mesh, 5 steps): 16 s on 4 vCPUs (AMD EPYC).", "r²SCAN single point with band energies, 2 runs (16 atoms, 4×4×4 k-mesh): 9 s (bands at 2 k-points) and 22 s (bands at 32 k-points) on 4 vCPUs (AMD EPYC).", "r²SCAN+SOC single point with band energies (16 atoms, 4×4×4 k-mesh, bands at 8 k-points): 22 s on 16 vCPUs (AMD EPYC).", "Together these used 12 vCPU-minutes."]}}